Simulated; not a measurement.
{"formula": "Y10OsAl3", "space_group": "P6_3/mmc", "property": "electric field gradients and quadrupole couplings", "method": {"name": "r²SCAN", "program": "dft", "known_error": "These runs use's own PAW data, which differ from the ground state's."}, "notes": ["The gradients are for atoms at rest. Vzz is the tensor's principal value of largest size. A coupling is the size of eQVzz/h, for the isotope's tabulated quadrupole moment Q (Stone, IAEA, INDC(NDS)-0833, 2021). A site's number counts its element's sites in the structure's order.", "Spin–orbit coupling is left out, which can move the gradients at and beside Os. In our tests it moved some heavy elements' by next to nothing, and Bi's in Bi₂Se₃ by over half.", "We haven't compared a gradient at Os with measurement, so the known error doesn't cover it."], "caution": "Some of these results are doubtful; see the notes after them.", "values": {"sites": {"Y1": {"Vzz_1e21_V_per_m2": -4.0, "asymmetry": 0.0}, "Y2": {"Vzz_1e21_V_per_m2": 1.75, "asymmetry": 0.89}, "Y3": {"Vzz_1e21_V_per_m2": -5.58, "asymmetry": 0.13}, "Os": {"Vzz_1e21_V_per_m2": 30.9, "asymmetry": 0.0, "Vzz_axis": "along c", "isotope": "189Os", "quadrupole_coupling_size_MHz": 642, "highest_NQR_line_MHz": 321}, "Al": {"Vzz_1e21_V_per_m2": -1.49, "asymmetry": 0.78, "isotope": "27Al", "quadrupole_coupling_size_MHz": 5.28, "highest_NQR_line_MHz": 1.45}}}, "structure": {"cell": {"a": 9.602, "c": 9.666}, "sites": [["Y", "2a", 0, 0, 0], ["Y", "6h", 0.5394, 0.0788, 0.25], ["Y", "12k", 0.208, 0.416, 0.06], ["Os", "2c", "1/3", "2/3", 0.25], ["Al", "6h", 0.8882, 0.7764, 0.25]], "relaxed_in": "r²SCAN", "starting_structure": "a calculated one from the Materials Cloud three-dimensional crystals database, as copied in the data set Massive Atomic Diversity"}, "ground_state": {"method": "r²SCAN", "program": "dft", "energy_above_hull_meV_per_atom": 0, "magnetic_order": "none"}, "notes_on_the_results": {"notes": ["By Löwdin's projections in the DFT code, Os's d orbitals hold 7.30 electrons, and dxy + dx²−y² − (dxz + dyz)/2 − dz² is −0.06, with z along the axis of Vzz. These counts move charge from anions to cations, so they compare only between sites with like neighbours, and to about 0.03 electron. A positive imbalance makes Vzz more positive, but uneven p orbitals, which aren't counted, often outweigh it.", "At Y1, Y2, Y3 and Al, a coarser mesh of k-points may change the gradient by up to a quarter, or by 0.04 × 10²¹ V/m² where it is small.", "Where the asymmetry is near 1, Vzz's sign and axis say little."]}, "run_times": {"this_property": ["r²SCAN single point with electric field gradients (28 atoms, 6×6×6 k-mesh): 84 s on 4 vCPUs (Intel Xeon).", "r²SCAN single point with electric field gradients on a coarser k-mesh as a check (28 atoms, 5×5×5 k-mesh): 45 s on 4 vCPUs (Intel Xeon).", "r²SCAN single point (28 atoms, 5×5×5 k-mesh): 20 s on 16 vCPUs (AMD EPYC).", "Together these used 14 vCPU-minutes."]}}